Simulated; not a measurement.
{"formula": "LaPS", "space_group": "Pnma", "property": "optical response and colour of a metal", "method": {"name": "r²SCAN", "program": "dft", "known_error": "In our tests on 21 metals, its reflectance near 633 nm missed the measured one by 4 percentage points in the median, but by 19 to 28 in copper, TiN and AuAl₂, and in an earlier test by 38 in VN."}, "notes": ["The spectrum is that of independent particles, without local fields or spin–orbit coupling. The free electrons' damping isn't calculated, but taken as 0.1 eV. The transitions between bands are smeared by 0.1 eV, and their lifetimes, which would smooth peaks and dips, are left out.", "A reflectance is a flat surface's at normal incidence, and the colour is that of its mirror reflection in daylight. They and ε are means over polarisations. The film is free-standing and has that mean ε, and the sunlight is AM1.5G. The sphere is far smaller than the wavelength, and a value for a range is a mean over photon energy.", "r²SCAN misplaces the f levels of La, so the transitions from or to them are unreliable.", "The remaining notes are on the crystal's structure and ground state.", "A crystal with this formula and space group has been made, but this one began from another, predicted structure, and needn't have the same arrangement of atoms."], "caution": "Some of these results are doubtful; see the notes after them.", "values": {"unscreened_plasma_energy_of_free_electrons_eV": null, "polarisation_of_plasmon_and_onset": "none, as they are those of the mean ε", "lowest_plasmon_eV": null, "interband_onset_eV": null, "reflectance_percent": {"450 nm": 33, "550 nm": 31, "633 nm": 31, "650 nm": 31}, "permittivity_at_633_nm": {"ε1": 10, "ε2": 4.8}, "interband_ε2": {"0.5 eV": 11, "0.75 eV": 6.9, "1 eV": 5.2, "1.25 eV": 5.4, "1.5 eV": 4.6, "2 eV": 4.8, "3 eV": 5.5, "5 eV": 11}, "colour_CIELAB": {"L*": 63, "a*": -1, "b*": -2, "C*": 2}, "sunlight_absorbed_by_an_opaque_piece_percent": 68, "daylight_through_a_10_nm_film_percent": 53, "width_of_hyperbolic_range_eV": 0.0, "absorption_of_a_small_sphere_in_water_um2_per_um3": {"400 to 700 nm": 6.6, "700 to 1350 nm": 3.2}, "mean_interband_ε2_from_800_to_2500_nm": 6.2}, "structure": {"cell": {"a": 17.561, "b": 3.849, "c": 4.075}, "sites": [["La", "4c", 0.1427, 0.25, 0.2129], ["P", "4c", 0.0042, 0.25, 0.67], ["S", "4c", 0.3143, 0.25, 0.2162]], "relaxed_in": "r²SCAN", "starting_structure": "a guess, made by putting other elements into another crystal's structure, and relaxing or resizing it with learned potentials"}, "ground_state": {"method": "r²SCAN", "program": "dft", "energy_above_hull_meV_per_atom": 62, "magnetic_order": "none"}, "notes_on_the_results": {"notes": ["In this method it is a semimetal, whose few free carriers depend on how the Fermi level is smeared. Their plasma energy comes out about 0.4 eV (0.1 along a, 0.6 along b and 0.3 along c), which is too rough to count as a value, and the plasmon gets none either.", "Up to 8 eV, the mean ε₂ of the transitions between bands has a local peak of 12 at 4.6 eV. It is already over 1 at 0.3 eV, the lowest energy that is looked at, so no onset is given.", "At 633 nm, depending on the polarisation, it reflects 27% along a, 35% along b and 30% along c, a contrast of 7 points by the unrounded values.", "The absorption of a small sphere of it in water has no strong, clear peak between 0.5 and 5 eV, but rises to 37 μm² per μm³ by 5 eV. The sphere's plasmon needs ε₁ near −3.5 and a small ε₂.", "From 6.97 eV to 7.41 eV, ε₁ is negative for one polarisation and positive for another, and that is the widest of several such stretches. But to count as hyperbolic it has to be larger in size than ε₂ in both, and no such range is 0.05 eV wide. Within that stretch it comes nearest at 7.12 eV, where ε is 0.49 + 6.6i along a, −2.6 + 7.4i along b and −1.5 + 7.9i along c.", "The remaining notes are on the crystal's structure and ground state.", "The crystal lies 62 meV per atom above another structure of this formula, one from the Materials Project in space group Pnma too but with its atoms arranged differently.", "The ground state's bands, in r²SCAN, touch or overlap only slightly, and that functional can close a real gap."]}, "run_times": {"this_property": ["r²SCAN single point with independent-particle optics (12 atoms, 140 k-points, 70-point k-mesh for the optics, 170 bands, k·p interpolation between the k-points): 79 s on 4 vCPUs (AMD EPYC)."]}}